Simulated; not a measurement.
{"material": "amorphous SiO₂/largely crystalline HfO₂ with an oxide layer of Pa, at 3.6×10¹⁴ cations/cm²", "family": "thinner and thicker dipole layers between amorphous silica and largely crystalline hafnia", "design": {"dopant": "Pa", "codopant": null, "share": 50, "cations": 4}, "added_cations_1e14_per_cm2": {"Pa": 3.63}, "method": "Learned potentials made this structure. NEP89 quenched the two films, and PET-MAD relaxed them, and then, with every mass set to 25 u, melted the middle of the stack at 5000 K, held it at 3200 K for 4.5 ps, cooled it to 1400 K in 9 ps and then to 100 K, and relaxed it. r²SCAN at 500 eV (PAW, Γ point, dipole correction) then relaxed it for up to 12 steps, towards 0.12 eV/Å. Atoms tagged 0 stayed where the potentials put them, and those tagged 2 moved as one body. The undoped stacks' and crystalline oxides' values were calculated beforehand in the DFT code, with the same PAW files. A threshold shift is the vacuum step of a blank, which is the same stack with a layer of HfO₂, less this stack's. The blank's layer has as many cations as this one. What HSE06 adds to the blank is taken from a blank with eight. No cell was tested for whether bonds still join the silica to the hafnia.", "check_against_measurements": "At this dose the method failed its check. With La, Al and Y, mean shifts from the blank were 0.165 V off, where predicting no shift gives 0.166, though the three came out in the measured order. From the stack with no layer, which wasn't the check's zero, they were 0.05 V off. The measured values were interpolated or scaled from other doses, and the other elements and quantities are unchecked at this one. No measured shift was compared for Pa.", "limits": "There is no silicon channel, gate metal or fixed charge, and the layer was put at the interface by hand. The potentials have no explicit long-range electrostatics. PET-MAD's energies favour large dipoles more than r²SCAN's do, so it probably exaggerates differences between layers. The slab's free faces can set its gap. The melt's height is fixed by an assumed volume for each oxide, which the added thickness mostly repeats.", "note": "This is one small glass. Its step scatters from glass to glass by 0.6 to 1.2 V, depending on the layer, so only the mean of many is a prediction. A state's shares are as the DFT code divides it among the atoms, and another division would give other shares.", "zero_of_the_shifts": "The blank only adds HfO₂ to HfO₂, which should shift nothing, yet its vacuum step lies 0.21 ± 0.05 V from that of the stack with no layer, for an unknown cause. So the zero of these shifts is unsure by about that much, and those from the blank were mostly more negative than the measured ones.", "threshold_shift_of_all_cells_V": {"mean": -0.233, "standard_error": 0.067, "cells": 126, "mean_from_the_stack_with_no_layer": -0.027}, "r2SCAN": {"vacuum_step_hafnia_less_silica_eV": -1.117, "slab_gap_eV": 2.955, "highest_filled_state_shares": {"O": 0.95, "Si": 0.0, "Hf": 0.05, "Pa": 0.0}, "lowest_empty_state_shares": {"O": 0.1, "Si": 0.0, "Hf": 0.01, "Pa": 0.88}, "threshold_shift_V": -0.346, "largest_force_left_eV_per_angstrom": 0.134, "dopants": {"Pa": {"effective_coordination_number": 5.1, "oxygen_bond_angstrom": 2.17, "share_of_its_oxygens_on_Si": 0.4, "share_of_its_oxygens_on_Hf": 0.65}}, "Si_O_Si_bridges": 42, "oxygens_on_one_Si": 12, "O_O_bonds": 0}, "structure_from_the_learned_potentials": {"cell_angstrom": [10.5, 10.5, 28.0], "elements": "O Si O Si O O Si Si O Si O Si O O O O Si O O O O Si Si O O O Si O O O O O Si O O O O Si O O O O Si O O Si Si Si O O O Si O O Si O O O O O O Si Si O O O O O Si Si Si Si O O O O O Hf O Hf O Hf O O O O Hf O O O Hf O O O Hf Hf O O O O O Hf O O O Hf O O O O O Hf Hf Hf Hf Hf Hf O O Hf O O O O Hf Hf O Hf O O Hf O Hf O O O O Hf Hf Hf O O O O O O O O O Pa Pa Pa O O O O Pa O", "tags": "11000111100000111010100001100110101010001001010000001100100111111111110012121112111122121221121111122122122212211212212221221212222211112212121111111111111111", "positions_angstrom": [[1.014, 9.285, 10.404], [7.492, 2.379, 11.198], [5.775, 4.204, 5.49], [0.482, 7.724, 6.133], [7.397, 4.171, 7.5], [2.503, 4.143, 12.928], [6.716, 10.005, 11.584], [7.843, 9.084, 14.061], [1.575, 6.346, 14.406], [7.151, 4.893, 6.053], [1.87, 5.605, 8.368], [2.647, 4.184, 8.379], [4.549, 8.046, 6.391], [10.038, 4.964, 7.364], [7.086, 2.545, 9.628], [6.86, 5.275, 10.412], [6.469, 6.656, 9.703], [0.224, 9.252, 5.589], [7.774, 7.566, 9.442], [6.677, 8.81, 7.504], [2.837, 3.829, 9.979], [1.114, 0.074, 6.041], [10.056, 5.0, 5.733], [2.691, 8.866, 8.294], [0.391, 0.531, 7.409], [1.965, 5.94, 11.23], [2.958, 4.64, 11.418], [0.072, 7.45, 7.708], [1.223, 1.496, 5.26], [10.199, 5.809, 9.868], [3.066, 0.447, 10.016], [8.544, 4.627, 5.229], [2.489, 9.439, 9.766], [0.797, 4.043, 5.253], [3.817, 2.078, 12.17], [3.434, 2.932, 5.544], [6.802, 9.936, 9.964], [5.918, 7.465, 7.022], [4.088, 4.281, 7.643], [10.306, 6.548, 5.251], [8.828, 7.924, 14.588], [8.363, 1.619, 7.594], [0.286, 5.98, 8.389], [9.067, 2.44, 11.588], [2.669, 10.062, 6.094], [6.148, 4.971, 11.848], [9.507, 0.617, 8.217], [7.537, 9.067, 8.849], [5.611, 6.534, 8.314], [2.092, 7.518, 6.081], [8.942, 9.605, 8.322], [4.738, 3.371, 6.447], [5.583, 2.05, 14.509], [9.856, 0.996, 9.753], [7.131, 2.637, 7.984], [1.788, 3.089, 7.506], [6.644, 5.674, 13.213], [5.706, 2.26, 7.217], [6.842, 6.506, 6.085], [3.884, 7.467, 12.961], [5.217, 9.622, 12.087], [10.258, 1.356, 11.287], [4.535, 8.201, 11.702], [5.645, 7.381, 10.894], [4.541, 4.97, 11.629], [10.349, 7.303, 12.034], [6.921, 1.049, 11.882], [2.505, 10.362, 12.483], [2.726, 1.154, 11.466], [0.317, 5.896, 11.362], [1.808, 2.898, 5.869], [3.081, 8.616, 6.729], [7.977, 2.699, 15.609], [1.956, 9.053, 22.767], [1.924, 0.153, 19.105], [5.456, 9.051, 22.763], [6.581, 0.022, 16.749], [0.108, 4.9, 18.55], [4.566, 2.711, 17.576], [3.707, 2.653, 22.329], [2.399, 3.919, 15.568], [3.747, 1.213, 18.656], [2.086, 2.525, 18.329], [0.074, 6.009, 16.964], [3.709, 4.123, 20.938], [7.208, 4.122, 20.947], [3.853, 7.04, 18.691], [1.965, 6.61, 22.712], [7.782, 9.121, 12.411], [0.206, 4.126, 20.951], [7.205, 2.649, 22.334], [3.731, 10.441, 17.115], [8.445, 10.496, 14.607], [8.955, 6.609, 22.719], [0.23, 1.276, 18.557], [8.93, 6.662, 16.085], [5.481, 0.144, 19.179], [3.293, 8.397, 10.718], [5.654, 7.985, 18.539], [1.96, 3.802, 22.759], [7.21, 1.397, 20.748], [3.717, 2.804, 14.089], [3.714, 6.651, 20.753], [0.198, 1.4, 20.753], [8.798, 5.447, 19.143], [5.459, 5.24, 21.235], [0.204, 9.371, 20.954], [7.209, 6.649, 20.757], [3.248, 1.015, 14.839], [3.705, 9.371, 20.947], [8.954, 3.8, 22.767], [7.154, 9.699, 18.396], [10.29, 0.63, 14.739], [3.707, 7.902, 22.34], [0.606, 4.419, 14.175], [0.206, 7.905, 22.347], [8.956, 5.241, 21.243], [3.492, 8.48, 15.446], [5.457, 1.357, 22.699], [7.206, 7.901, 22.343], [3.705, 1.396, 20.748], [2.322, 8.092, 17.996], [7.208, 9.369, 20.949], [5.458, 6.607, 22.713], [3.131, 3.998, 17.446], [0.204, 2.653, 22.337], [2.131, 5.233, 18.988], [5.457, 10.485, 21.23], [0.208, 6.652, 20.762], [8.954, 9.052, 22.771], [1.954, 10.488, 21.236], [5.454, 3.799, 22.76], [7.025, 6.364, 18.557], [0.274, 2.473, 14.336], [4.808, 4.521, 14.688], [0.477, 0.384, 16.715], [1.954, 1.361, 22.704], [8.954, 10.489, 21.237], [2.105, 9.438, 16.618], [1.959, 5.242, 21.237], [10.26, 0.211, 12.498], [8.952, 1.358, 22.71], [8.945, 0.102, 19.0], [5.324, 5.439, 19.105], [3.816, 5.955, 16.962], [10.088, 3.092, 18.116], [8.121, 7.932, 17.687], [10.424, 4.708, 12.339], [7.25, 5.635, 16.609], [7.123, 4.056, 14.717], [5.099, 0.056, 15.266], [1.162, 8.805, 12.546], [6.307, 8.894, 14.561], [6.742, 3.471, 12.148], [0.968, 9.432, 14.674], [9.241, 5.059, 14.811], [3.58, 6.383, 14.815], [1.278, 1.911, 11.314]]}, "structure_after_r2SCAN": {"cell_angstrom": [10.5, 10.5, 28.0], "elements": "O Si O Si O O Si Si O Si O Si O O O O Si O O O O Si Si O O O Si O O O O O Si O O O O Si O O O O Si O O Si Si Si O O O Si O O Si O O O O O O Si Si O O O O O Si Si Si Si O O O O O Hf O Hf O Hf O O O O Hf O O O Hf O O O Hf Hf O O O O O Hf O O O Hf O O O O O Hf Hf Hf Hf Hf Hf O O Hf O O O O Hf Hf O Hf O O Hf O Hf O O O O Hf Hf Hf O O O O O O O O O Pa Pa Pa O O O O Pa O", "tags": "11000111100000111010100001100110101010001001010000001100100111111111110012121112111122121221121111122122122212211212212221221212222211112212121111111111111111", "positions_angstrom": [[0.852, 9.437, 10.289], [7.353, 2.408, 11.166], [5.775, 4.204, 5.49], [0.482, 7.724, 6.133], [7.397, 4.171, 7.5], [2.427, 4.333, 12.927], [6.597, 10.013, 11.513], [7.514, 8.891, 13.967], [1.3, 6.447, 14.288], [7.151, 4.893, 6.053], [1.87, 5.605, 8.368], [2.647, 4.184, 8.379], [4.549, 8.046, 6.391], [10.038, 4.964, 7.364], [6.965, 2.556, 9.605], [6.798, 5.361, 10.493], [6.413, 6.707, 9.72], [0.224, 9.252, 5.589], [7.745, 7.588, 9.49], [6.677, 8.81, 7.504], [2.782, 3.835, 9.976], [1.114, 0.074, 6.041], [10.056, 5.0, 5.733], [2.691, 8.866, 8.294], [0.391, 0.531, 7.409], [1.856, 5.993, 11.162], [2.859, 4.713, 11.377], [0.072, 7.45, 7.708], [1.223, 1.496, 5.26], [10.133, 5.787, 9.836], [2.927, 0.557, 9.944], [8.544, 4.627, 5.229], [2.358, 9.532, 9.712], [0.797, 4.043, 5.253], [3.621, 2.208, 12.122], [3.434, 2.932, 5.544], [6.748, 9.977, 9.901], [5.918, 7.465, 7.022], [4.088, 4.281, 7.643], [10.306, 6.548, 5.251], [8.458, 7.703, 14.498], [8.363, 1.619, 7.594], [0.286, 5.98, 8.389], [8.919, 2.654, 11.494], [2.669, 10.062, 6.094], [6.011, 4.969, 11.856], [9.507, 0.617, 8.217], [7.537, 9.067, 8.849], [5.611, 6.534, 8.314], [2.092, 7.518, 6.081], [8.942, 9.605, 8.322], [4.738, 3.371, 6.447], [5.295, 2.011, 14.484], [9.761, 1.105, 9.72], [7.131, 2.637, 7.984], [1.788, 3.089, 7.506], [6.481, 5.566, 13.257], [5.706, 2.26, 7.217], [6.842, 6.506, 6.085], [3.88, 7.436, 12.886], [5.05, 9.731, 11.989], [10.1, 1.563, 11.223], [4.383, 8.274, 11.63], [5.462, 7.525, 10.732], [4.434, 5.07, 11.525], [10.229, 7.406, 11.909], [6.947, 1.022, 11.867], [2.268, 10.522, 12.387], [2.548, 1.293, 11.375], [0.216, 5.963, 11.335], [1.808, 2.898, 5.869], [3.081, 8.616, 6.729], [8.113, 2.34, 14.881], [1.41, 9.097, 22.527], [1.397, 0.243, 18.858], [4.91, 9.095, 22.523], [6.09, -0.044, 16.551], [-0.355, 4.695, 18.349], [4.14, 2.769, 17.514], [3.161, 2.697, 22.089], [2.15, 4.085, 15.476], [3.224, 1.253, 18.421], [1.559, 2.73, 18.127], [-0.299, 5.7, 16.67], [3.163, 4.167, 20.698], [6.662, 4.166, 20.707], [3.285, 7.155, 18.478], [1.419, 6.654, 22.471], [7.524, 8.964, 12.312], [-0.34, 4.17, 20.71], [6.659, 2.693, 22.094], [3.284, 10.49, 16.88], [8.099, 10.282, 14.486], [8.409, 6.653, 22.478], [-0.368, 1.21, 18.333], [8.487, 6.506, 16.012], [4.932, 0.15, 18.945], [3.051, 8.517, 10.785], [5.154, 7.976, 18.355], [1.414, 3.846, 22.519], [6.664, 1.44, 20.507], [3.422, 2.858, 14.073], [3.168, 6.695, 20.513], [-0.348, 1.444, 20.512], [8.353, 5.433, 18.873], [4.913, 5.284, 20.995], [-0.342, 9.415, 20.713], [6.663, 6.693, 20.516], [2.926, 1.046, 14.707], [3.158, 9.415, 20.706], [8.408, 3.844, 22.527], [6.59, 9.642, 18.21], [9.732, 0.905, 14.577], [3.161, 7.946, 22.1], [0.262, 4.53, 14.252], [-0.34, 7.948, 22.106], [8.41, 5.285, 21.003], [3.087, 8.619, 15.13], [4.911, 1.401, 22.459], [6.66, 7.945, 22.103], [3.159, 1.44, 20.507], [1.802, 8.181, 17.675], [6.662, 9.412, 20.709], [4.911, 6.651, 22.472], [2.792, 4.144, 17.41], [-0.342, 2.697, 22.097], [1.634, 5.358, 18.795], [4.911, 10.529, 20.99], [-0.338, 6.696, 20.521], [8.408, 9.096, 22.531], [1.408, 10.532, 20.996], [4.907, 3.843, 22.52], [6.495, 6.296, 18.347], [0.25, 2.579, 14.18], [4.607, 4.494, 14.669], [0.005, 0.484, 16.474], [1.408, 1.405, 22.464], [8.408, 10.533, 20.997], [1.646, 9.544, 16.296], [1.413, 5.286, 20.997], [9.984, 0.407, 12.392], [8.406, 1.402, 22.47], [8.41, 0.062, 18.769], [4.718, 5.434, 18.842], [3.386, 6.115, 16.745], [9.409, 2.971, 17.878], [7.589, 7.827, 17.472], [10.287, 4.837, 12.367], [6.832, 5.416, 16.489], [6.819, 3.794, 14.659], [4.671, -0.089, 15.025], [0.87, 9.026, 12.436], [5.958, 8.748, 14.441], [6.479, 3.412, 12.106], [0.494, 9.58, 14.465], [8.773, 4.899, 14.708], [3.279, 6.335, 14.608], [1.124, 2.092, 11.234]]}, "run_times": ["melt and quench of 2 cells with the learned potential PET-MAD, 64 runs (158 atoms): 2,570 to 5,644 s each on 4 vCPUs (AMD EPYC, Intel Xeon).", "r²SCAN relaxation, 128 runs (158 atoms): 248 to 4,506 s each on 16 vCPUs (AMD EPYC, Intel Xeon).", "HSE06 single point, 4 runs (158 atoms): 393 to 903 s each on 16 vCPUs (AMD EPYC, Intel Xeon)."]}